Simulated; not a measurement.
{"formula": "SmPtAs", "space_group": "P6_3/mmc", "property": "phonon-limited electrical resistivity", "method": {"name": "Harmonic phonons and their coupling to the electrons by linear response in r²SCAN, without spin–orbit coupling, and then the Boltzmann equation, whose result our own script scales to the converged plasma energy", "program": "our DFT code", "known_error": "In our tests it gave 0.35 to 1.6 times the measured resistivities of 37 compounds, and typically 0.85 times, but no crystal in those tests has 4f moments."}, "notes": ["The mesh of phonons stands for a supercell 13 Å wide. The electrons' smearing of 0.4 eV, with which the phonons were calculated, can hide a weak charge-density wave. For the sums over the Fermi surface, the phonons and their coupling were interpolated onto a much denser mesh.", "The resistivity that is given without an axis is the inverse of the conductivity's mean over directions, the mean free path is a mean too, and the plasma energy a root mean square.", "The 4f moments of Sm, which would scatter the carriers too, are left out. Spin–orbit coupling is left out, which may matter with Pt.", "In our tests on 20 superconductors, λ in r²SCAN was typically 1.5 times the value inferred from experiment.", "The remaining notes are on the crystal's structure and ground state.", "Sm is calculated as trivalent, with its 4f electrons held in the core, so their moment and levels are left out. Its PAW file is pslibrary's, regenerated with an added f projector that was set by agreement with VASP.", "The ground state's values with spin–orbit coupling are our DFT code's without it, plus the changes that VASP finds in r²SCAN, since our DFT code can't add it with our PAW files that hold 4f electrons in the core."], "caution": "Some of these results are doubtful; see the notes after them.", "values": {"resistivity_300K_microohm_cm": 53, "resistivity_by_axis_300K_microohm_cm": {"a": 52, "c": 55}, "resistivity_rise_300K_percent_per_K": 0.35, "resistivity_77K_microohm_cm": 11, "resistivity_of_8nm_wire_along_best_of_three_axes_300K_microohm_cm": 81, "current_weighted_mean_free_path_300K_nm": 8.0, "drude_lifetime_300K_fs": 14, "electronic_thermal_conductivity_by_wiedemann_franz_300K_W_per_m_K": 14, "plasma_energy_eV": 2.6, "plasma_energy_by_axis_eV": {"a": 2.6, "c": 2.6}, "root_mean_square_fermi_speed_1e6_m_per_s": 0.45, "states_of_both_spins_at_fermi_level_per_eV_per_atom": 0.27, "electron_phonon_coupling_lambda": 0.28, "transport_electron_phonon_coupling": 0.32, "phonon_energy_below_which_half_of_the_transport_coupling_lies_meV": 11, "phonon_energy_below_which_half_of_the_resistivity_at_77K_lies_meV": 10}, "structure": {"cell": {"a": 4.301, "c": 15.715}, "sites": [["Sm", "2a", 0, 0, 0], ["Sm", "2b", 0, 0, 0.25], ["Pt", "4f", "1/3", "2/3", 0.132], ["As", "4f", "1/3", "2/3", 0.619]], "relaxed_in": "r²SCAN", "starting_structure": "a calculated one from the Materials Project"}, "ground_state": {"method": "r²SCAN", "program": "our DFT code", "energy_above_hull_meV_per_atom": 0, "magnetic_order_without_4f_moments": "none"}, "notes_on_the_results": {"notes": ["In μΩ cm, the resistivity is 1207 times the transport coupling, λ_tr, over the square of the plasma energy in eV, times 0.98 for how fully 300 K excites the phonons, and times 0.97 for the rest: the current favours the states that scatter least, and the bands change within kT of the Fermi level. The rise with temperature and the value at 77 K are by Ziman's formula, which at 77 K lay 10 to 80% above the full Boltzmann equation in our tests.", "The wire is a square one along c, the best of three directions at right angles, whose walls scatter every electron diffusely. Wires in other directions may differ: in our two tests on cubic metals, they gave up to 7% more in NiAl, and about twice as much in ReO₃.", "The mean free path isn't scaled to the converged plasma energy, and its convergence with the mesh for the Fermi surface wasn't checked. With an eighth of the points on the mesh for the Fermi surface, the resistivity comes out 1% higher, and the wire's differs by 1%. The full mesh's density of states is within 3% of the converged one. The phonons' own mesh wasn't refined. The phonons were calculated directly at none of the wavevectors that would double the primitive cell, so an instability there could be missed."]}, "run_times": {"this_property": ["Our DFT code, r²SCAN single point, 2 runs (12 atoms): 12 s (54 k-points) and 40 s (576 k-points) on 4 vCPUs (Intel Xeon).", "Our DFT code, r²SCAN relaxation (12 atoms, 243 k-points, 2 steps): 4 s on 16 vCPUs (AMD EPYC).", "Our DFT code, r²SCAN DFPT electron–phonon coupling with its ground state, Boltzmann resistivity and Eliashberg equations (12 atoms, 243 k-points, 9-point q-mesh, 4,608-point fine k- and q-mesh): 24 min on 60 vCPUs (AMD EPYC).", "Together these used 25 vCPU-hours."]}}